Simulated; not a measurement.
{"formula": "C30H22N2S6", "space_group": "P-1", "property": "refractive index and optical absorption", "method": {"name": "r²SCAN+rVV10 by independent particles, moved to HSE06's gap, without excitons, local fields, phonons or spin–orbit coupling", "program": "dft", "known_error": "In our tests on three crystals of molecules or rare-gas atoms the refractive index was 6 to 9% too high, partly because their relaxed cells are denser than the measured ones."}, "notes": ["The onsets rest on HSE06's gap, which is too narrow in such crystals, and leave out excitons, which lower a real edge and so take back much of that error, or reverse it. In our two tests, that gap lay 0.3 and 0.4 eV above the measured edge of absorption."], "caution": "Some of these results are doubtful; see the notes after them.", "values": {"refractive_index_at_long_wavelengths": 2.48, "electronic_permittivity": 6.15, "refractive_index_at_589_nm": 2.25, "refractive_index_at_589_nm_by_polarisation": {"at 38° from b": 1.59, "at 54° from a": 2.44, "at 50° from c": 2.6}, "birefringence_at_long_wavelengths": 0.91, "birefringence_at_589_nm": 1.014, "abbe_number": null, "onset_of_direct_absorption_at_1_per_μm_eV": 0.59, "onset_above_band_gap_eV": 0.01, "onset_of_direct_absorption_at_10_per_μm_eV": 1.63, "direct_absorption_at_589_nm_per_μm": 3.9, "efficiency_of_an_ideal_solar_cell_0.5_μm_thick_by_direct_absorption_percent": 14.8}, "structure": {"cell": {"a": 7.263, "b": 8.115, "c": 11.628, "alpha": 69.03, "beta": 77.05, "gamma": 92.85}, "sites": [["C", "2i", 0.0132, 0.4451, 0.2154], ["C", "2i", 0.0912, 0.3154, 0.2949], ["C", "2i", 0.1205, 0.5514, 0.0918], ["C", "2i", 0.1516, 0.852, 0.2478], ["C", "2i", 0.281, 0.2888, 0.2533], ["C", "2i", 0.2925, 0.614, 0.3882], ["C", "2i", 0.3072, 0.5286, 0.0452], ["C", "2i", 0.3457, 0.7684, 0.8311], ["C", "2i", 0.3693, 0.6735, 0.4802], ["C", "2i", 0.3636, 0.1583, 0.3355], ["C", "2i", 0.3907, 0.3948, 0.1267], ["C", "2i", 0.419, 0.6361, 0.9154], ["C", "2i", 0.4328, 0.9591, 0.0575], ["C", "2i", 0.4524, 0.869, 0.7065], ["C", "2i", 0.4633, 0.817, 0.1666], ["H", "2i", 0.0106, 0.2333, 0.3913], ["H", "2i", 0.0533, 0.6522, 0.0322], ["H", "2i", 0.1324, 0.5343, 0.7525], ["H", "2i", 0.1432, 0.5553, 0.4286], ["H", "2i", 0.2024, 0.7968, 0.8603], ["H", "2i", 0.2934, 0.7765, 0.5006], ["H", "2i", 0.278, 0.0805, 0.4316], ["H", "2i", 0.3496, 0.5591, 0.5696], ["H", "2i", 0.3737, 0.5164, 0.3639], ["H", "2i", 0.3876, 0.9695, 0.6446], ["H", "2i", 0.5213, 0.7248, 0.4422], ["N", "2i", 0.3018, 0.7608, 0.2674], ["S", "2i", 0.055, 0.1761, 0.6488], ["S", "2i", 0.2024, 0.0116, 0.0919], ["S", "2i", 0.3346, 0.2657, 0.8269]], "relaxed_in": "r²SCAN+rVV10", "starting_structure": "a measured one from the Crystallography Open Database"}, "ground_state": {"method": "r²SCAN+rVV10", "program": "dft", "energy_above_hull_meV_per_atom": 162, "magnetic_order": "none"}, "notes_on_the_results": {"notes": ["Every transition is moved up by 0.34 eV, which makes the least direct gap 0.58 eV, as in HSE06. That is also its band gap.", "The transition across r²SCAN+rVV10's least direct gap, at Γ, is weak: its Kane energy 2|p|²/m is 0.05 eV, as a mean over polarisations. No transition at that point up to 3.0 eV higher has a mean Kane energy of 1 eV.", "Some polarisation reaches 1 per μm at 0.58 eV, and each has done so by 1.57 eV. But they don't all reach it at once until 2.22 eV.", "Up to 8 eV, the mean ε₂, smoothed by 0.1 eV, has 5 peaks, of which the lowest in energy and the most prominent are 1.7 at 0.8 eV, 5.6 at 1.8 eV, 4.9 at 2.3 eV and 5.4 at 5.7 eV.", "Light of 589 nm lies above the direct gap, so the index there is the real part of a complex one, which we haven't tested and which can change fast with the wavelength. The mean index doesn't rise from 656 nm to 486, where it is 2.46 and 1.81, so it has no Abbe number.", "Sunlight (AM1.5G) offers 63.3 mA/cm² above the band gap of 0.58 eV, of which a film 500 nm thick on a mirror, with no reflection at its front, absorbs 52.2. With only the radiative loss of a perfect absorber with that gap, a film's efficiency would be 14.8%. That is as uncertain as the absorption near the edge.", "The shift exceeds the gap that it corrects, so the strength of the absorption near the edge is uncertain. Local fields, which are strong in a molecule or a molecular ion, would lower the index most along its bonds, and can halve the birefringence.", "The remaining notes are on the crystal's structure and ground state.", "Its volume ends 6% smaller than in the measured structure from which it began. The calculation leaves out thermal and zero-point expansion.", "In r²SCAN+rVV10, a gap as narrow as this crystal's is often half the real one, or less."]}, "run_times": {"this_property": ["HSE06 single point with band energies, 2 runs (60 atoms, 20 k-points): 56 s (bands at 6 k-points) and 81 s (bands at 7 k-points) on 32 vCPUs (Intel Xeon).", "r²SCAN+rVV10 single point with independent-particle optics (60 atoms, 72 k-points, 36-point k-mesh for the optics, 242 bands, k·p interpolation between the k-points): 1.8 min on 16 vCPUs (Intel Xeon).", "r²SCAN+rVV10 single point with independent-particle optics (60 atoms, 72 k-points, 1 k-point for the optics, 67 empty bands): 76 s on 16 vCPUs (Intel Xeon).", "Together these used 2.0 vCPU-hours."]}}